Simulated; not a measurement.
{"formula": "Cs2KSc3F12", "space_group": "R-3m", "property": "orbital make-up of the electronic states", "method": {"name": "r²SCAN, with Löwdin's projections of the states", "program": "our DFT code", "known_error": "In our tests on 61 crystals, our DFT code and VASP agreed within 0.05 eV on a centre and 1 point on a share nine times in ten, but another choice of orbitals often changes a share by 10 to 60% of itself, and typically moves a centre by 0.1 eV, or by 0.3 for an early metal's d and 0.7 for a metal's p."}, "notes": ["Our DFT code projects the states on free atoms' orbitals, made orthogonal by Löwdin's method, and our own script averages over energy, so counts and shares are approximate.", "A shell's centre is the mean energy of the middle 80% of its filled states, over all its element's atoms, and its marks are the means around their 10% and 90% points. Its count includes its share of the bonds, so a formally empty shell has one too.", "What a shell has below the lowest energy that is counted, as in the 2s bands of N, O and F, is left out, so its count can be short.", "Energies are from the valence-band top, and states are counted down to −12 eV, or −17 for Cs 5p and K 3p. A shell may have gaps between its marks, so its centre is a mean and needn't be a level. Weight in a distant band can pull a mark far out, and the centre too.", "The shares of the highest filled and the lowest empty state are means over any states that are degenerate with them. Those within 0.3 eV can differ, since a flatter band nearby can outweigh that state.", "The rest of the states lies in shells that aren't named, such as most elements' outer s, or in no orbital, as between the atoms. Most metals' empty p shells aren't projected on, so their neighbours' counts and shares take in part of that weight.", "The empty d shell of Cs isn't projected on, so the other atoms' shares take in part of that weight.", "The d shell of Sc is wide enough to take in part of the neighbours' states, so its weight in the filled states can be too high.", "These states are calculated without spin–orbit coupling, which would split Cs 5p.", "The remaining notes are on the crystal's structure and ground state.", "The gap of a halide in r²SCAN is typically 25 to 35% too narrow, by our tests."], "structure": {"cell": {"a": 7.818, "c": 18.82}, "sites": [["Cs", "6c", 0, 0, 0.3803], ["K", "3a", 0, 0, 0], ["Sc", "9d", 0.5, 0, 0.5], ["F", "18h", 0.125, 0.875, 0.1578], ["F", "18h", 0.1549, 0.8451, 0.7294]], "relaxed_in": "r²SCAN", "starting_structure": "a calculated one from the Alexandria database"}, "values": {"filled_shells": {"Cs 5p": {"electrons_per_atom": 6.0, "centre_eV": -4.21, "lower_mark_eV": -4.4, "upper_mark_eV": -3.6}, "K 3p": {"electrons_per_atom": 6.0, "centre_eV": -8.87, "lower_mark_eV": -9.0, "upper_mark_eV": -8.8}, "Sc 3d": {"electrons_per_atom": 1.0, "centre_eV": -2.07, "lower_mark_eV": -3.2, "upper_mark_eV": -0.6}, "F 2p": {"electrons_per_atom": 5.6, "centre_eV": -1.2, "lower_mark_eV": -2.8, "upper_mark_eV": -0.1}}, "shares_within_0.3_eV_of_the_valence_band_top_percent": {"F 2p": 97, "Sc 3d": 1, "the rest": 2}, "shares_within_0.3_eV_of_the_conduction_band_bottom_percent": {"Sc 3d": 94, "F 2p": 4, "the rest": 1}, "shares_of_the_highest_filled_state_percent": {"F 2p": 98, "Sc 3d": 1, "the rest": 1}, "shares_of_the_lowest_empty_state_percent": {"Sc 3d": 96, "F 2p": 2, "the rest": 1}}, "ground_state": {"method": "r²SCAN", "program": "our DFT code", "energy_above_hull_meV_per_atom": 17, "magnetic_order": "none"}, "notes_on_the_results": {"notes": ["The highest energy at which Cs 5p holds most of the states is −4.05 eV, and the next band begins 0.55 eV above that. The highest energy at which K 3p holds most of the states is −8.80 eV, and the next band begins 4.35 eV above that."]}, "run_times": {"this_property": ["Our DFT code, r²SCAN single point with density of states (18 atoms, 4×4×4 k-mesh, 9×9×9 k-mesh for the density of states): 25 s on 16 vCPUs (Intel Xeon)."]}}